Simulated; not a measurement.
{"formula": "ZnInAlTe3Se", "space_group": "P1", "property": "Seebeck coefficient against doping and temperature", "of": {"carriers": "holes"}, "method": {"name": "Boltzmann equation at a constant relaxation time, on HSE06's bands with spin–orbit coupling, as our own script fitted them to its levels and r²SCAN's", "program": "The DFT code and BoltzTraP2 26.3.1", "known_error": "In our only tests with gaps over 1 eV in r²SCAN, on three oxides and TiCoSb, whose gaps reach 2.2 eV, it fell short of all 14 measured coefficients, typically by a third."}, "notes": ["BoltzTraP2 interpolated the bands from 626 k-points that symmetry leaves distinct, and misses further points near the edges by about 2 meV.", "Each mass is that of one parabolic band with as many holes and the same conductivity or Seebeck coefficient.", "The values without an axis are for grains of all orientations side by side. In so low a symmetry the axes are the conductivity's principal ones, which are found anew at each doping and temperature.", "While one sign of carrier conducts, the coefficient depends on how the relaxation time changes with energy, and not on its length. The second set of values has scattering in proportion to the density of states, which in doped crystals missed measurements by more, nearly always falling short, and sometimes had the wrong sign.", "Doping only moves the Fermi level in the static crystal's bands, which is crude at 10²¹ per cm³. Phonon drag and polarons are left out, and whether the crystal can be so doped or so heated isn't calculated.", "The remaining notes are on the crystal's structure and ground state.", "The gap in r²SCAN+rVV10 is typically 20 to 30% too narrow, by our tests.", "With spin–orbit coupling a gap in r²SCAN+rVV10 is usually too narrow, so it needn't be nearer the real one than the gap without."], "caution": "Some of these results are doubtful; see the notes after them.", "structure": {"cell": {"a": 5.923, "b": 5.919, "c": 7.312, "alpha": 66.11, "beta": 66.42, "gamma": 89.5}, "sites": [["Zn", "1a", 0, 0, 0], ["In", "1a", 0.7546, 0.2362, 0.4863], ["Al", "1a", 0.5191, 0.4771, 0.0029], ["Te", "1a", 0.1608, 0.6351, 0.2533], ["Te", "1a", 0.3626, 0.401, 0.7401], ["Te", "1a", 0.9152, 0.8378, 0.7411], ["Se", "1a", 0.6182, 0.1055, 0.2369]], "relaxed_in": "r²SCAN+rVV10", "starting_structure": "a calculated one from the Open Quantum Materials Database"}, "values": {"net_doping_per_cm3": [1e+18, 1e+19, 1e+20, 1e+21], "seebeck_coefficient_microvolt_per_K": {"300 K": [396, 210, 91, 52], "600 K": [532, 339, 182, 92], "900 K": [628, 432, 254, 120]}, "seebeck_coefficient_with_scattering_by_density_of_states_microvolt_per_K": {"300 K": [325, 140, 22, 6], "600 K": [429, 235, 76, 25], "900 K": [504, 308, 132, 42]}, "seebeck_coefficient_by_axis_microvolt_per_K": {"best conducting": {"300 K": [397, 210, 88, 59], "600 K": [531, 338, 182, 99], "900 K": [630, 434, 257, 124]}, "second": {"300 K": [390, 204, 88, 41], "600 K": [523, 330, 173, 79], "900 K": [615, 419, 240, 110]}, "third": {"300 K": [419, 235, 114, 46], "600 K": [569, 376, 210, 88], "900 K": [656, 460, 274, 122]}}, "conductivity_over_relaxation_time_1e18_per_ohm_m_s": {"300 K": [0.071, 0.67, 4.9, 38], "600 K": [0.054, 0.53, 4.6, 37], "900 K": [0.045, 0.45, 4.2, 35]}, "conductivity_over_relaxation_time_by_axis_1e18_per_ohm_m_s": {"best conducting": {"300 K": [0.12, 1.1, 8.2, 64], "600 K": [0.09, 0.88, 7.6, 63], "900 K": [0.075, 0.75, 7.0, 60]}, "second": {"300 K": [0.078, 0.73, 5.0, 34], "600 K": [0.056, 0.54, 4.6, 32], "900 K": [0.044, 0.44, 4.0, 29]}, "third": {"300 K": [0.016, 0.16, 1.5, 16], "600 K": [0.016, 0.16, 1.6, 15], "900 K": [0.016, 0.16, 1.5, 14]}}, "undoped_seebeck_coefficient_microvolt_per_K": {"900 K": -171}, "undoped_seebeck_coefficient_with_scattering_by_density_of_states_microvolt_per_K": {"900 K": -100}, "undoped_seebeck_coefficient_by_axis_microvolt_per_K": {"best conducting": {"900 K": -2}, "second": {"900 K": -271}, "third": {"900 K": -434}}, "undoped_conductivity_over_relaxation_time_1e18_per_ohm_m_s": {"900 K": 6.4e-05}, "undoped_conductivity_over_relaxation_time_by_axis_1e18_per_ohm_m_s": {"best conducting": {"900 K": 9.2e-05}, "second": {"900 K": 6.6e-05}, "third": {"900 K": 3.4e-05}}, "undoped_carriers_of_each_sign_per_cm3": {"900 K": 620000000000000.0}, "fermi_level_below_the_valence_band_top_eV": {"300 K": [-0.05, 0.01, 0.12, 0.35], "600 K": [-0.18, -0.06, 0.09, 0.33], "900 K": [-0.34, -0.16, 0.03, 0.31]}, "conductivity_mass_in_electron_masses": {"300 K": [0.4, 0.42, 0.57, 0.74], "600 K": [0.52, 0.53, 0.62, 0.77], "900 K": [0.63, 0.63, 0.67, 0.81]}, "seebeck_mass_in_electron_masses": {"300 K": [0.47, 0.49, 0.69, 1.8], "600 K": [0.67, 0.69, 0.89, 1.6], "900 K": [0.95, 0.96, 1.1, 1.5]}, "highest_power_factor_over_relaxation_time_1e10_W_per_m_K2_s": {"300 K": 10, "600 K": 31, "900 K": 50}, "doping_at_that_power_factor_per_cm3": {"300 K": 1e+21, "600 K": 1e+21, "900 K": 9e+20}, "seebeck_coefficient_at_that_power_factor_microvolt_per_K": {"300 K": 52, "600 K": 92, "900 K": 126}, "with_a_coefficient_of_at_least_100_microvolt_per_K": {"highest_power_factor_over_relaxation_time_1e10_W_per_m_K2_s": {"300 K": 3.8, "600 K": 30}, "doping_at_that_power_factor_per_cm3": {"300 K": 7e+19, "600 K": 8e+20}, "seebeck_coefficient_at_that_power_factor_microvolt_per_K": {"300 K": 101, "600 K": 101}}, "gap_of_these_bands_eV": 1.82}, "ground_state": {"method": "r²SCAN+rVV10", "program": "dft", "energy_above_hull_meV_per_atom": 32, "magnetic_order": "none"}, "notes_on_the_results": {"notes": ["The bands are r²SCAN's, corrected by a fit to HSE06's own levels at 45 k-points. Near the edges the fit misses a point that is left out of it by about 3 meV, on average.", "The bands have a gap of 1.82 eV, against a gap of 1.45 eV in r²SCAN with spin–orbit coupling.", "Within 0.3 eV of their top, the valence bands have maxima at Γ (one valley) and at Γ (one valley, 0.19 eV lower).", "The undoped values hang on the gap, and the coefficient above all on the assumption that electrons and holes have the same relaxation time. At 900 K they hold only for a perfect crystal, since a real one's defects can outnumber so few carriers. At 900 K the coefficient can be tens of μV/K off, since the sums count no state over 18 kT from the Fermi level. At 300 and 600 K the gap is too wide for the sums to give them.", "The highest power factor is sought among the dopings of 10¹⁷ to 10²¹ per cm³ that give the coefficient the carriers' own sign, and leave the Fermi level within 0.5 eV of the gap. At 300 and 600 K it is still rising at one of those limits. At 300 and 600 K its coefficient is under 100 μV/K in size, so the carriers' own conduction of heat would leave a poor thermoelectric."]}, "run_times": {"this_property": ["r²SCAN single point (7 atoms, 48 k-points): 15 s on 4 vCPUs (AMD EPYC).", "r²SCAN single point (7 atoms, 225 k-points): 15 s on 16 vCPUs (AMD EPYC).", "r²SCAN single point with band energies (7 atoms, 48 k-points, bands at 197 k-points): 18 s on 16 vCPUs (AMD EPYC).", "r²SCAN single point with band energies (7 atoms, 48 k-points, bands at 21 k-points): 19 s on 4 vCPUs (AMD EPYC).", "r²SCAN+SOC single point with band energies, 8 runs (7 atoms, 48 k-points): from 9 s (bands at 14 k-points) to 62 s (bands at 150 k-points) on 16 vCPUs, summing to 4.3 min.", "Gaussian-process model of a hybrid's correction to the bands, 3 runs: 3 to 4 s each on 4 vCPUs (AMD EPYC), summing to 10 s.", "HSE06+SOC single point with band energies, 2 runs (7 atoms, 3×3×3 k-mesh, light settings): 2.2 min (bands at 18 k-points) and 3.1 min (bands at 13 k-points) on 16 vCPUs.", "BoltzTraP2, band interpolation and Boltzmann transport (7 atoms, 14 bands, 626 irreducible k-points): 15 s on 4 vCPUs (AMD EPYC).", "BoltzTraP2, band interpolation and search for valleys (7 atoms, 14 bands, 626 irreducible k-points): 10 s on 4 vCPUs (AMD EPYC).", "Together these used 2.8 vCPU-hours."]}}